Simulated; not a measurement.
{"formula": "MnAl12", "space_group": "Im-3", "property": "electron–phonon coupling and superconductivity", "method": {"name": "An attempt at harmonic phonons and their coupling to the electrons by linear response in r²SCAN, without spin–orbit coupling, and then at the isotropic Eliashberg equations, with an assumed μ* of 0.13, the conventional value (arXiv:cond-mat/9604124), which we take at the phonons' root mean square energy", "program": "dft", "known_error": "In our tests on 39 superconductors it gave 0.3 to 5.5 times the measured transition temperature, and typically 1.3 times, on 20 its λ was typically 1.5 times the value inferred from experiment, and a few metals that hardly superconduct, or don't, got transitions of up to 12 K."}, "notes": ["The remaining notes are on the crystal's structure and ground state.", "r²SCAN can give a metal moments that are too large, or that the real one lacks, and can choose the wrong order."], "caution": "Some of these results are doubtful; see the notes after them.", "structure": {"cell": {"a": 7.457}, "sites": [["Mn", "2a", 0, 0, 0], ["Al", "24g", 0, 0.1868, 0.3042]], "relaxed_in": "r²SCAN", "starting_structure": "a calculated one from the Materials Project"}, "values": {"electron_phonon_coupling_lambda": null, "superconducting_temperature_K": null}, "ground_state": {"method": "r²SCAN", "program": "dft", "energy_above_hull_meV_per_atom": 3, "magnetic_order": "antiferromagnetic"}, "notes_on_the_results": {"notes": ["No value is given. The ground state has moments, which a run in PBEsol didn't keep, and this calculation is of the crystal without them.", "The run's numbers follow all the same. They may be far off.", "The DFT code relaxed the crystal again in r²SCAN, where its volume is 1.7% smaller. Linear response gave its harmonic phonons and their coupling to the electrons, on a mesh that stands for a supercell 13 Å wide. The electrons' smearing of 0.4 eV, with which the phonons were calculated, can hide a weak charge-density wave.", "Coupling: λ = 0.19, with 0.21 states per eV per atom at r²SCAN's Fermi level. The density of states is averaged over much less than 0.1 eV, and a mean over that range differs from it. The phonons that couple have a logarithmic mean of 28.5 meV and a root mean square of 32.6 meV, so λ⟨ω²⟩ = 199 meV². That product goes inversely as the mass of the atoms that move, so it weighs light atoms most, and compares the strength of scattering only between crystals of like masses. The highest phonon is 48.7 meV.", "Phonons under 31.5 meV give half of λ. By wavevector, the 44% of the zone that couples most strongly gives half. The three lowest of the 39 branches give 14%. By the atoms that move, Mn gives 0.02 and Al gives 0.17.", "Transition: the isotropic Eliashberg equations give none down to 0.1 K with an assumed repulsion of μ* = 0.13, or even 0.10.", "The coupling makes the electrons 1 + λ = 1.19 times as heavy, and with that their heat capacity over the temperature is γ = 7.64 mJ/(mol K²) per formula unit. The bands alone give a plasma energy of E = 4.0 eV and a Fermi speed of v = 0.68 × 10⁶ m/s, in the mean over directions. With no isotropic transition, no gap, penetration depth or coherence length is given.", "With an eighth of the points on the mesh for the Fermi surface, λ comes out 7% higher. That is usually mostly the coarser mesh's own error, and no error bar. The density of states on the mesh for the Fermi surface is 4% above the converged one, so λ is probably about as much too high. The phonons' own mesh wasn't refined."]}, "run_times": {"this_property": ["r²SCAN single point, 2 runs (13 atoms): 5 s (4×4×4 k-mesh) and 7 s (8×8×8 k-mesh) on 4 vCPUs (AMD EPYC).", "r²SCAN relaxation (13 atoms, 6×6×6 k-mesh, 5 steps): 5 s on 16 vCPUs (AMD EPYC).", "r²SCAN DFPT electron–phonon coupling with its ground state, Boltzmann resistivity and Eliashberg equations (13 atoms, 6×6×6 k-mesh, 2×2×2 q-mesh, 14×14×14 fine k- and q-mesh): 30 min on 16 vCPUs (AMD EPYC).", "Together these used 8.1 vCPU-hours."]}}